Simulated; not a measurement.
{"formula": "SrMgPt2Sn", "space_group": "I-4m2", "property": "optical response and colour of a metal", "method": {"name": "r²SCAN", "program": "dft", "known_error": "In our tests on 21 metals, its reflectance near 633 nm missed the measured one by 4 percentage points in the median, but by 19 to 28 in copper, TiN and AuAl₂, and in an earlier test by 38 in VN."}, "notes": ["The spectrum is that of independent particles, without local fields or spin–orbit coupling. The free electrons' damping isn't calculated, but taken as 0.1 eV. The transitions between bands are smeared by 0.1 eV, and their lifetimes, which would smooth peaks and dips, are left out.", "A reflectance is a flat surface's at normal incidence, and the colour is that of its mirror reflection in daylight. They and ε are means over polarisations. The film is free-standing and has that mean ε, and the sunlight is AM1.5G. The sphere is far smaller than the wavelength, and a value for a range is a mean over photon energy. The dip is the lowest clear local minimum from 390 to 750 nm, and its place is only rough.", "The lowest plasmon is taken as the first energy at which ε₁ rises through zero with an ε₂ under 2, or under 5 if that zero is sharp. The strongest peak of energy loss can lie far higher. Over 8 eV ε₁ often grazes zero, so the plasmon can be many eV wide, and another zero could have counted. Its energy hasn't been tested against measurement."], "values": {"unscreened_plasma_energy_of_free_electrons_eV": 5.13, "least_unscreened_plasma_energy_over_polarisations_eV": 4.66, "polarisation_of_plasmon_and_onset": "across c", "lowest_plasmon_eV": 12.29, "interband_onset_eV": null, "reflectance_percent": {"450 nm": 42, "550 nm": 52, "633 nm": 61, "650 nm": 62}, "permittivity_at_633_nm": {"ε1": -8.2, "ε2": 10}, "dip_in_reflectance": {"wavelength_nm": 480, "reflectance_percent": 39}, "interband_ε2": {"0.5 eV": 64, "0.75 eV": 34, "1 eV": 24, "1.25 eV": 22, "1.5 eV": 16, "2 eV": 9.2, "3 eV": 9.1, "5 eV": 4.9}, "plasmonic_quality_−ε1/ε2_at_633_nm": 0.82, "colour_CIELAB": {"L*": 77, "a*": 7, "b*": 12, "C*": 14}, "sunlight_absorbed_by_an_opaque_piece_percent": 38, "daylight_through_a_10_nm_film_percent": 46, "width_of_hyperbolic_range_eV": 0.0, "absorption_of_a_small_sphere_in_water_um2_per_um3": {"400 to 700 nm": 25, "700 to 1350 nm": 6.9}, "mean_interband_ε2_from_800_to_2500_nm": 29}, "structure": {"cell": {"a": 4.36, "c": 11.678}, "sites": [["Sr", "2a", 0, 0, 0], ["Mg", "2c", 0, 0.5, 0.25], ["Pt", "4e", 0, 0, 0.3867], ["Sn", "2d", 0, 0.5, 0.75]], "relaxed_in": "r²SCAN", "starting_structure": "a calculated one from the Alexandria database"}, "ground_state": {"method": "r²SCAN", "program": "dft", "energy_above_hull_meV_per_atom": 48, "magnetic_order": "none"}, "notes_on_the_results": {"notes": ["The free electrons' plasma energy is 5.13 eV (5.3 across c and 4.7 along c). The plasmon is given for light polarised across c, where the crystal conducts best. That polarisation's ε₁ first rises through zero at 2.41 eV, but with an ε₂ of 6.7 that is too damped to count as a plasmon. The lowest zero that is sharp, or has little loss, is the plasmon at 12.29 eV. By axis, the lowest plasmons are: none under 8 eV (a zero at 2.41 eV is too damped) across c and 6.59 eV along c.", "Up to 8 eV, the mean ε₂ of the transitions between bands has local peaks of 9.3 at 3.1 eV and 4.3 at 7.2 eV. For light polarised across c, the ε₂ of the transitions between bands is already over 1 at 0.3 eV, the lowest energy that is looked at, so no onset is given. A clear window, in which it stays under 1 just above the plasmon, is looked for only where the plasmon lies under 5 eV.", "At 633 nm, by axis, ε is −4.2 + 9.7i across c and −16 + 11i along c. Depending on the polarisation, it reflects 53% across c and 78% along c, a contrast of 25 points.", "Between 0.5 and 5 eV, a small sphere of it in water absorbs with its most prominent peak at 2.35 eV, where its cross-section for each volume is 32 μm² per μm³ and ε is −5.7 + 7.0i for the polarisation that absorbs most. By 5 eV that cross-section has risen further, to 81. The sphere's plasmon needs ε₁ near −3.5 and a small ε₂.", "From 2.41 eV to 3.24 eV, ε₁ is negative for one polarisation and positive for another, and that is the widest of several such stretches. But to count as hyperbolic it has to be larger in size than ε₂ in both, and no such range is 0.05 eV wide. Within that stretch it comes nearest at 2.64 eV, where ε is 2.4 + 8.1i across c and −3.7 + 9.3i along c."]}, "run_times": {"this_property": ["r²SCAN single point with independent-particle optics (5 atoms, 576 k-points, 84 bands, k·p interpolation between the k-points): 53 s on 4 vCPUs (AMD EPYC)."]}}